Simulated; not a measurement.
{"material": "amorphous Ge₃₀S₄₀Se₃₀", "nominal_atomic_percent": {"Ge": 30.0, "S": 40.0, "Se": 30.0}, "how_its_cells_were_made": "A learned potential (a NEP) cooled 6 melts of about 100 atoms (starting temperature 1200 K) at 0.7 K/ps, under 0.3 GPa, and another, PET-MAD, annealed them. VASP, in r²SCAN+rVV10 without spin, then relaxed each glass's atoms and volume at 0 K. The melts were cooled under a load, which was chosen to bring six trial glasses near their measured densities. So fast a quench leaves more disorder than a real glass has, and the composition may really crystallise or unmix.", "cell": "Number 4 of 6. One cell's values scatter about the glass's.", "atoms_in_the_cell": {"Ge": 30, "S": 40, "Se": 30}, "structure": {"method": "A learned potential's quench, last relaxed in r²SCAN+rVV10 by our DFT code.", "cubic_cell_side_angstrom": 14.29, "positions_angstrom": {"Ge": [[5.62, 13.97, 2.53], [8.09, 2.1, 1.47], [6.57, 3.77, 10.3], [6.32, 0.51, 5.81], [11.21, 3.57, 3.57], [2.77, 5.24, 13.84], [0.02, 11.37, 9.93], [8.18, 1.49, 12.31], [8.83, 12.27, 10.74], [13.3, 4.18, 9.79], [5.55, 11.22, 11.44], [13.63, 1.09, 3.18], [13.81, 7.76, 9.75], [10.89, 6.41, 10.67], [7.3, 7.36, 4.8], [12.63, 6.63, 3.89], [7.98, 11.86, 7.33], [11.22, 11.86, 8.51], [3.83, 12.22, 0.05], [12.07, 12.39, 2.72], [5.12, 2.17, 7.79], [5.52, 3.18, 13.55], [5.64, 5.33, 6.87], [6.22, 8.64, 7.83], [2.8, 13.21, 10.7], [8.17, 7.89, 1.48], [9.5, 7.07, 13.23], [14.19, 0.7, 10.13], [14.23, 4.31, 1.98], [12.07, 9.48, 2.82]], "S": [[8.37, 5.91, 0.46], [8.4, 2.47, 10.33], [7.23, 2.11, 7.08], [5.82, 11.52, 13.63], [11.6, 6.45, 12.78], [12.04, 4.0, 1.55], [13.48, 10.9, 1.82], [4.06, 3.79, 6.66], [4.49, 0.15, 7.1], [10.69, 11.09, 10.53], [9.88, 10.74, 7.08], [8.77, 6.91, 11.11], [7.58, 10.46, 10.98], [11.65, 8.0, 9.32], [6.07, 1.15, 12.86], [13.34, 2.44, 11.24], [1.99, 11.92, 9.06], [4.33, 6.32, 0.74], [3.91, 14.19, 1.1], [8.1, 8.03, 6.82], [4.28, 7.78, 13.49], [14.27, 5.88, 10.9], [11.11, 5.36, 4.92], [8.23, 13.44, 8.91], [0.28, 5.51, 3.83], [11.1, 4.49, 9.58], [13.19, 10.95, 8.03], [6.96, 5.17, 5.09], [4.73, 2.61, 9.92], [6.32, 4.82, 12.24], [3.15, 11.71, 3.39], [9.07, 7.7, 3.52], [2.11, 0.99, 10.28], [3.28, 3.1, 13.56], [9.31, 9.07, 14.23], [3.06, 6.67, 12.14], [7.08, 5.23, 8.65], [6.21, 3.37, 1.37], [12.58, 2.26, 4.74], [5.96, 10.84, 7.52]], "Se": [[9.48, 2.66, 13.93], [12.78, 8.72, 4.97], [13.44, 0.51, 7.88], [7.77, 14.01, 1.53], [8.98, 2.75, 3.59], [13.4, 13.09, 11.31], [2.04, 12.37, 12.81], [0.56, 7.71, 7.61], [4.12, 9.48, 10.63], [5.11, 13.26, 10.34], [7.96, 13.17, 5.33], [0.06, 3.96, 7.65], [12.7, 12.68, 4.98], [0.25, 9.44, 11.3], [11.2, 14.27, 8.33], [9.44, 13.8, 12.41], [12.08, 0.16, 1.6], [11.97, 7.4, 1.73], [6.13, 9.03, 1.71], [0.45, 13.68, 4.36], [10.18, 10.97, 2.93], [5.52, 1.62, 3.9], [0.48, 5.51, 0.02], [1.67, 5.66, 7.85], [5.79, 7.94, 10.11], [5.33, 8.3, 3.86], [5.29, 11.99, 3.85], [4.45, 7.43, 6.74], [3.0, 10.53, 1.54], [1.08, 2.25, 2.08]]}}, "density": {"method": "The volume that VASP's r²SCAN+rVV10 gave after the learned potential's quench.", "known_error": "It was about 4% under the measured density in 32 chalcogenide glasses and films.", "g_per_cm3": 3.32}, "thermal_conductivity": {"method": "Calculated by the harmonic theory of Allen and Feldman, in r²SCAN+rVV10 without spin, by our plane-wave PAW DFT code. That relaxed the cell's atoms again at its volume, to 0.003 eV/Å, and found its force constants by perturbation theory, at 300 eV and Γ. They were interpolated to 4×4×4 wavevectors, with the long-ranged forces of the Born charges. A mode's diffusivity sums its couplings to the others by the heat flux, and we gave that sum's delta function a Gaussian's standard deviation of 0.54 meV, which is four spacings of the lower half of the modes. The modes have Bose–Einstein statistics, and the structure is frozen at every temperature. Anharmonicity, the long free paths of sound waves, any electrons' heat and a film's interfaces are left out.", "known_error": "It usually reads low, and it failed its check on changes. For about 35 chalcogenide glasses and films at room temperature, it gave a median of about 0.75 of the measured value, and 0.6 to 1.15 for eight in ten. Most bulk selenides read about 0.7, as did Ge₂Sb₂Te₅, the best-measured film, while one laboratory's films and two Te-rich glasses mostly read high. It followed the changes among bulk Ge–Ga–Se glasses, but among like tellurides it did worse than assuming none. Other temperatures are unchecked, and many such glasses soften or crystallise below 600 K.", "at_300_k_w_per_m_k": 0.181, "along_x_y_and_z_at_300_k_w_per_m_k": [0.15, 0.225, 0.169], "by_temperature_w_per_m_k": {"100 K": 0.151, "150 K": 0.166, "200 K": 0.174, "250 K": 0.179, "300 K": 0.181, "400 K": 0.184, "500 K": 0.186, "600 K": 0.186}}, "dielectric_response": {"method": "Perturbation theory in r²SCAN+rVV10 by our DFT code, on one shifted k-point, with the ions' part from the harmonic modes at Γ. One soft mode can dominate that part in a cell.", "known_error": "These weren't checked against measurements, and defect levels in a quenched cell's gap can inflate them. In 99 chalcogenide cells the electronic constant was a median 6% above that of a method in VASP, and the static one 9%.", "electronic_dielectric_constant": 5.06, "static_dielectric_constant": 6.83, "mean_born_charges_e": {"Ge": 2.48, "S": -1.28, "Se": -0.78}}, "run_times": ["r²SCAN+rVV10 relaxation, perturbation theory with a field and Allen–Feldman sums in our DFT code (100 atoms): 733 s on 16 vCPUs (AMD EPYC)."]}